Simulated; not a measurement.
{"formula": "SrPd2Sb2", "space_group": "I4/mmm", "property": "surface energy and work function", "of": {"face": "(0 0 1)", "terminations": ["Sr, with Sb at 1.45 Å beneath it as cut", "Sb, with 2 Pd at 1.31 Å beneath it as cut"]}, "method": {"name": "r²SCAN on a slab", "program": "dft", "known_error": "In our r²SCAN tests, work functions were 0.2 eV too low on average and up to 0.7 (37 faces of 16 crystals), and five elements' mean surface energies within 21% of measurement; compounds' are untested."}, "notes": ["The surface stress is rough: in our test on one face of a metal, it went from 0.8 to 1.9 N/m with the mesh and the thickness.", "The cut breaks 18.5 Sr–Pd (3.60 Å), 18.5 Sr–Sb (3.59 Å) and 4.6 Sb–Sb (2.89 Å) bonds per nm², for the two new faces together.", "The slab's two sides differ, so its energy and stress are their means, and any pair of numbers is in the order of the terminations.", "The slab is bare and stoichiometric. A learned potential (PET-OMat) chose its cut and starting positions, from which r²SCAN relaxed it, with its middle held. A reconstruction may have been missed, and no other thickness was tried.", "The values leave out spin–orbit coupling.", "The remaining notes are on the crystal's structure and ground state.", "A real form can lie above another if it is made at high pressure or temperature. DFT can also misrank two forms, as r²SCAN puts rutile above anatase, and hcp Co above bcc."], "caution": "The crystal's structure or ground state is in some doubt; see the notes after the results.", "structure": {"cell": {"a": 4.648, "c": 11.011}, "sites": [["Sr", "2a", 0, 0, 0], ["Pd", "4d", 0, 0.5, 0.25], ["Sb", "4e", 0, 0, 0.3687]], "relaxed_in": "r²SCAN", "starting_structure": "a calculated one from the Materials Project", "slab": {"atoms": 15, "thickness_A": 16.5, "surface_cell": {"a": 4.65, "b": 4.65, "gamma": 90.0}}}, "values": {"mean_surface_energy_J_per_m2": 0.76, "work_function_eV": [2.15, 4.6], "mean_tensile_surface_stress_averaged_over_directions_N_per_m": 0.4, "outer_atoms_move_out_from_slab_middle_A": [{"Sr": -0.51}, {"Sb": -0.05}]}, "ground_state": {"method": "r²SCAN", "program": "dft", "energy_above_hull_meV_per_atom": 12, "magnetic_order": "none"}, "notes_on_the_results": {"notes": ["Another cut of this face gives 0.76 J/m².", "The remaining notes are on the crystal's structure and ground state.", "The crystal lies 12 meV per atom above another structure of this formula, one from the Materials Project in space group P4/nmm."]}, "run_times": {"this_property": ["The learned potential PET-OMat, first guess at the structure, which DFT may not use (5 atoms): 10 s on 4 vCPUs (AMD EPYC).", "The learned potential PET-OMat, screening and relaxations of candidate slabs, 3 runs (at most 112 atoms): from 50 s (1 face) to 2.5 min (12 faces) on 16 vCPUs, summing to 4.2 min.", "r²SCAN relaxation in a fixed cell (25 atoms, 32 k-points, cell with vacuum, 5 steps): 6.0 min on 4 vCPUs (Intel Xeon Platinum 8488C).", "r²SCAN relaxation in a fixed cell, 4 runs (cell with vacuum): from 29 s (15 atoms, 64 k-points, 4 steps) to 2.6 min (40 atoms, 24 k-points, 5 steps) on 16 vCPUs (Intel Xeon), summing to 5.8 min.", "r²SCAN single point, 6 runs: from 31 s (10 atoms, 864 k-points) to 3.0 min (40 atoms, 54 k-points, cell with vacuum) on 16 vCPUs, summing to 8.7 min.", "r²SCAN single point, 4 runs: from 28 s (5 atoms, 12×12×12 k-mesh) to 2.5 min (15 atoms, 144 k-points, cell with vacuum) on 4 vCPUs, summing to 4.9 min.", "Together these used 5.8 vCPU-hours.", "These runs were for 5 cuts of its faces together."]}}